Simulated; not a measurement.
{"formula": "TiW", "space_group": "Amm2", "property": "vacancy", "of": {"defect": "W vacancy", "site": ["W", "2b", 0.5, 0, 0.7443], "charge": 0}, "method": {"name": "r²SCAN supercell, relaxed in a fixed cell", "program": "dft", "known_error": "In 25 pure metals the vacancy's energy was 0.3 eV from the measured one on average and up to 1.1 eV off; no alloy or metallic compound was checked, and of magnetic compounds only two oxides, whose O vacancies were 0.3 and 0.9 eV too high."}, "notes": ["It is in a supercell of 64 atoms that repeats every 11.0 Å.", "In the compound the chemical potential of W is at most its element's, and wherever it is lower, the vacancy costs less by as much.", "An element's sites are numbered in the order in which the structure lists them.", "The values leave out spin–orbit coupling."], "values": {"formation_energy_with_its_atom_put_in_its_element_eV": 3.12, "the_same_with_no_atom_moved_eV": 3.58, "element_as": "bcc W (space group Im-3m)", "change_of_net_moment_muB": 0.0}, "structure": {"cell": {"a": 4.477, "b": 6.385, "c": 8.997}, "sites": [["Ti", "2a", 0, 0, 0], ["Ti", "2b", 0.5, 0, 0.2334], ["Ti", "4d", 0, 0.2336, 0.7402], ["W", "2a", 0, 0, 0.4856], ["W", "2b", 0.5, 0, 0.7443], ["W", "4e", 0.5, 0.2465, 0.4894]], "relaxed_in": "r²SCAN", "starting_structure": "a calculated one from the Open Quantum Materials Database"}, "ground_state": {"method": "r²SCAN", "program": "dft", "energy_above_hull_meV_per_atom": 45, "magnetic_order": "none"}, "notes_on_the_results": {"notes": ["Of the sites that DFT relaxed, the cheapest is W2.", "Relaxing moves the nearest atoms: 8 Ti by between 0.21 Å inwards and 0.11 Å outwards; 4 W by 0.04 Å inwards on average.", "A learned potential (PET-OMat) gave DFT its first guesses, and found no other low minimum by pushing the atoms around this vacancy. Also relaxed: W1, 0.27 eV higher (its largest move is Ti's 0.26 Å); W3, 0.51 eV higher (its largest move is Ti's 0.33 Å). That comparison is only on the relaxation's coarser k-points."]}, "run_times": {"this_property": ["The learned potential PET-OMat, relaxations of a supercell with a vacancy (63 atoms, 3 defect positions): 27 s on 16 vCPUs (Intel Xeon).", "r²SCAN relaxation in a fixed cell, 5 runs (3×3×3 k-mesh): from 62 s (64 atoms, 4 steps) to 2.5 min (63 atoms, 6 steps) on 16 vCPUs, summing to 9.1 min.", "r²SCAN single point, 13 runs: from 27 s (8 atoms, 1,536 k-points) to 11 min (63 atoms, 3×3×3 k-mesh, spin-polarised) on 16 vCPUs, summing to 40 min.", "r²SCAN single point (8 atoms, 216 k-points): 22 s on 4 vCPUs (Intel Xeon).", "Together these used 13 vCPU-hours.", "Its runs, timed or not, include those on the perfect crystal, but not any shared ones behind its element's energy."]}}